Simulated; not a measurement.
{"formula": "MnPd2Cu", "space_group": "Fm-3m", "property": "magnetocrystalline anisotropy and orbital moments", "method": {"name": "r²SCAN with spin–orbit coupling, by second variation with a local stand-in for r²SCAN's exchange–correlation kernel in the spins' response", "program": "dft", "known_error": "We haven't tested its orbital moments against measurements."}, "notes": ["Orbital moments are means over a site's atoms, within atomic spheres, in second variation, and positive where parallel to the atom's spin.", "The finest k-mesh has 729 points, with 44 empty bands and a smearing of 0.1 eV.", "The remaining notes are on the crystal's structure and ground state.", "r²SCAN can give a metal moments that are too large, or that the real one lacks, and can choose the wrong order."], "structure": {"cell": {"a": 6.08}, "sites": [["Mn", "4a", 0, 0, 0], ["Pd", "8c", 0.25, 0.25, 0.25], ["Cu", "4b", 0.5, 0.5, 0.5]], "relaxed_in": "r²SCAN", "starting_structure": "a calculated one from the Open Quantum Materials Database"}, "values": {"anisotropy_constant_MJ_per_m3": null, "spin_magnetisation_T": 0.96, "orbital_moments_μB": {"spins along a": {"Mn": 0.007, "Pd": 0.01}}}, "ground_state": {"method": "r²SCAN", "program": "dft", "energy_above_hull_meV_per_atom": 14, "magnetic_order": "ferromagnetic"}, "notes_on_the_results": {"notes": ["Spin–orbit coupling is added to the collinear state by second variation. In r²SCAN the spin moments within atomic spheres are Mn 4.12, Pd 0.19 μB.", "The crystal and its order are cubic, so to second order in the coupling no direction is favoured. The fourth-order constant that is left isn't calculated. In a metal it is usually some hundredths of a MJ/m³, but can be much more where an atom has a large orbital moment.", "The remaining notes are on the crystal's structure and ground state.", "The crystal lies 14 meV per atom above another structure of this formula, one from OQMD in space group P4/mmm."]}, "run_times": {"this_property": ["r²SCAN single point with force-theorem magnetic anisotropy (4 atoms, 9×9×9 k-mesh, spin-polarised): 25 s on 4 vCPUs (Intel Xeon)."]}}